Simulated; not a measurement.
{"formula": "CaSn4Se5", "space_group": "Immm", "property": "orbital make-up of the electronic states", "method": {"name": "r²SCAN+rVV10, with Löwdin's projections of the states", "program": "our DFT code", "known_error": "In our tests on 61 crystals, our DFT code and VASP agreed within 0.05 eV on a centre and 1 point on a share nine times in ten, but another choice of orbitals often changes a share by 10 to 60% of itself, and typically moves a centre by 0.1 eV, or by 0.3 for an early metal's d and 0.7 for a metal's p."}, "notes": ["Our DFT code projects the states on free atoms' orbitals, made orthogonal by Löwdin's method, and our own script averages over energy, so counts and shares are approximate.", "A shell's centre is the mean energy of the middle 80% of its filled states, over all its element's atoms, and its marks are the means around their 10% and 90% points. Its count includes its share of the bonds, so a formally empty shell has one too.", "Energies are from the valence-band top, and states are counted down to −17 eV. A shell may have gaps between its marks, so its centre is a mean and needn't be a level. Weight in a distant band can pull a mark far out, and the centre too.", "The shares of the highest filled and the lowest empty state are means over any states that are degenerate with them. Those within 0.3 eV can differ, since a flatter band nearby can outweigh that state.", "The rest of the states lies in shells that aren't named, such as most elements' outer s, or in no orbital, as between the atoms. Most metals' empty p shells aren't projected on, so their neighbours' counts and shares take in part of that weight.", "The empty d shell of Ca is projected on for the shares, and not for the counts.", "The d shell of Ca is wide enough to take in part of the neighbours' states, so its weight in the filled states can be too high.", "These states are calculated without spin–orbit coupling, which would split Se 4p and Sn 5p."], "caution": "The crystal's structure or ground state is in some doubt; see the notes after the results.", "structure": {"cell": {"a": 4.233, "b": 5.978, "c": 21.226}, "sites": [["Ca", "2a", 0, 0, 0], ["Sn", "4i", 0, 0, 0.2006], ["Sn", "4i", 0, 0, 0.4007], ["Se", "2d", 0.5, 0, 0.5], ["Se", "4j", 0.5, 0, 0.0978], ["Se", "4j", 0.5, 0, 0.2999]], "relaxed_in": "r²SCAN+rVV10", "starting_structure": "a calculated one from the Alexandria database"}, "values": {"filled_shells": {"Sn 5s": {"electrons_per_atom": 1.9, "centre_eV": -6.42, "lower_mark_eV": -9.3, "upper_mark_eV": -1.3}, "Sn 5p": {"electrons_per_atom": 1.7, "centre_eV": null, "lower_mark_eV": null, "upper_mark_eV": -1.9}, "Se 4p": {"electrons_per_atom": 4.7, "centre_eV": -3.52, "lower_mark_eV": -6.5, "upper_mark_eV": -1.6}}, "shares_within_0.3_eV_of_the_valence_band_top_percent": {"Se 4p": 42, "Sn 5s": 30, "Sn 5p": 17, "Ca 3d": 5, "the rest": 5}, "shares_within_0.3_eV_of_the_conduction_band_bottom_percent": {"Sn 5p": 67, "Se 4p": 10, "Sn 5s": 2, "Ca 3d": 1, "the rest": 20}, "shares_of_the_highest_filled_state_percent": {"Se 4p": 48, "Sn 5s": 31, "Sn 5p": 11, "Ca 3d": 4, "the rest": 6}, "shares_of_the_lowest_empty_state_percent": {"Sn 5p": 74, "Se 4p": 5, "the rest": 22}}, "ground_state": {"method": "r²SCAN+rVV10", "program": "our DFT code", "energy_above_hull_meV_per_atom": 51, "magnetic_order": "none"}, "notes_on_the_results": {"notes": ["Part of Sn 5p lies far down, among the s bands, which pull its lower mark down to −13.1 eV, and can pull its centre too, which comes out at −4.88 eV, so neither is given as a value.", "The remaining notes are on the crystal's structure and ground state.", "In r²SCAN+rVV10, a gap as narrow as this crystal's is often half the real one, or less."]}, "run_times": {"this_property": ["Our DFT code, r²SCAN+rVV10 single point with density of states, 2 runs (10 atoms, 7×7×7 k-mesh, 14×14×14 k-mesh for the density of states): 46 to 52 s each on 16 vCPUs (AMD EPYC).", "Of these, the runs added for the analysis of the shells (methods run: r²SCAN+rVV10) used 14 vCPU-minutes.", "Of these, the runs added for the analysis of the band edges (methods run: r²SCAN+rVV10) used 12 vCPU-minutes.", "A calculation may also rest on runs that weren't added for it."]}}